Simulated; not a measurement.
{"formula": "NaZnPO4", "space_group": "I-4", "property": "refractive index and optical absorption", "method": {"name": "r²SCAN by independent particles, moved to HSE06's gap, without excitons, local fields, phonons or spin–orbit coupling", "program": "dft", "known_error": "In our tests on 54 crystals with direct gaps over 1.2 eV, it missed the refractive index measured below the gap by 3% on average, while Abbe numbers were about a quarter too high, and absorption near the edge was often only half the measured."}, "notes": ["The remaining notes are on the crystal's structure and ground state.", "The gap in r²SCAN is typically 20 to 30% too narrow, by our tests."], "caution": "The crystal's structure or ground state is in some doubt; see the notes after the results.", "values": {"refractive_index_at_long_wavelengths": 1.54, "electronic_permittivity": 2.37, "refractive_index_at_589_nm": 1.55, "refractive_index_at_589_nm_by_polarisation": {"across c": 1.55, "along c": 1.54}, "birefringence_at_long_wavelengths": 0.011, "birefringence_at_589_nm": 0.011, "abbe_number": 69, "onset_of_direct_absorption_at_1_per_μm_eV": 6.64, "onset_above_band_gap_eV": 0.64, "onset_of_direct_absorption_at_10_per_μm_eV": 7.43, "direct_absorption_at_589_nm_per_μm": 0, "efficiency_of_an_ideal_solar_cell_0.5_μm_thick_by_direct_absorption_percent": 0.0}, "structure": {"cell": {"a": 5.091, "c": 7.42}, "sites": [["Na", "2a", 0, 0, 0], ["Zn", "2b", 0, 0, 0.5], ["P", "2c", 0, 0.5, 0.25], ["O", "8g", 0.1456, 0.2951, 0.3659]], "relaxed_in": "r²SCAN", "starting_structure": "a calculated one from the Open Quantum Materials Database"}, "ground_state": {"method": "r²SCAN", "program": "dft", "energy_above_hull_meV_per_atom": 9, "magnetic_order": "none"}, "notes_on_the_results": {"notes": ["Every transition is moved up by 1.25 eV, which makes the least direct gap 6.56 eV, as in HSE06. The band gap in HSE06 is 6.00 eV, and without phonons nothing is absorbed between the two.", "The transition across r²SCAN's least direct gap, at Γ, is weak: its Kane energy 2|p|²/m is 0.18 eV, as a mean over polarisations (0.27 across c and 0.00 along c). That is summed over the 2 transitions within about 0.03 eV of the lowest. The first transition at that point whose mean Kane energy is 1 eV or more lies 0.21 eV higher.", "Some polarisation reaches 1 per μm at 6.58 eV, and at 6.86 eV all of them do, a spread of 0.27 eV. By axis, it is first reached at 6.86 eV across c and 6.58 eV along c.", "Up to 14 eV, the mean ε₂, smoothed by 0.1 eV, has peaks of 1.1 at 9.0 eV and 2.6 at 12.3 eV.", "The onsets share the error of HSE06's gap. In our tests on crystals other than halides to which it gave 4 to 6 eV, HSE06 missed 14 measured band gaps by 0.4 eV on average, nearly always too narrow, and 28 edges of absorption by as much, either way.", "The remaining notes are on the crystal's structure and ground state.", "The crystal lies 9 meV per atom above another structure of this formula, in space group P2_1/c."]}, "run_times": {"this_property": ["HSE06 single point (7 atoms, 4×4×4 k-mesh): 10 s on 16 vCPUs (Intel Xeon).", "r²SCAN single point with independent-particle optics (7 atoms, 6×6×6 k-mesh, 47 bands, k·p interpolation between the k-points): 31 s on 4 vCPUs (Intel Xeon).", "r²SCAN single point with independent-particle optics (7 atoms, 6×6×6 k-mesh, 1 k-point for the optics, 14 empty bands): 12 s on 4 vCPUs (Intel Xeon).", "Together these used 5.5 vCPU-minutes."]}}